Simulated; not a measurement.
{"formula": "K3CmF8", "space_group": "I4/mmm", "property": "magnetic ground state among collinear orders", "method": {"name": "r²SCAN", "program": "dft", "known_error": "On compounds of Ce, Yb and the actinides in our tests, it told rightly whether a magnet has a net moment or is an antiferromagnet in 29 of 41, and gave moments to 30 of 43 that have no magnetic order."}, "notes": ["The moments are spins alone, and a site's is that within a sphere whose radius is about 0.4 of its atom's shortest bond.", "The values with spin–orbit coupling rest on a further run, with no atom moved and the spins started along c. All the others leave it out.", "Nearly all the compounds of Cm from which the hull is built are copies of like elements' compounds, so a missing competing phase is likelier than usual.", "A partly filled 5f shell has several states in r²SCAN, and a calculation can end in one that is up to 0.1 eV per atom above the lowest, with another gap and another ranking of the magnetic orders.", "The moments on curium are the spins alone, without the orbital moment, which opposes the spin and is usually as large or larger. The real moments on curium, and their order, may be quite different, or they may vanish.", "r²SCAN puts the filled 5f levels of curium too high and the empty ones too low, so the real gap may be much wider than r²SCAN's, as it was by 1.5 to 2 eV in our tests of three dioxides."], "caution": "Some of these results are doubtful; see the notes after them.", "structure": {"cell": {"a": 5.884, "c": 11.757}, "sites": [["K", "2a", 0, 0, 0], ["K", "4d", 0, 0.5, 0.25], ["Cm", "2b", 0, 0, 0.5], ["F", "16m", 0.2146, 0.2146, 0.391]], "relaxed_in": "r²SCAN", "starting_structure": "a guess, made by putting other elements into another crystal's structure, with its cell estimated from like compounds, by learned potentials and a fit to DFT's volumes"}, "values": {"magnetic_order": "ferromagnetic", "kind_of_order_is_decided_in_this_method": false, "net_moment_μB_per_formula_unit": 5.0, "magnetisation_T": 0.29, "site_moments_μB": {"Cm": 5.05, "F": [-0.03, -0.09]}, "with_spin_orbit": {"sizes_of_spin_moments_μB": {"Cm": 4.74}, "net_spin_moment_μB_per_formula_unit": 4.82}, "without_it_on_the_same_k_points": {"sizes_of_spin_moments_μB": {"Cm": 5.05}, "net_spin_moment_μB_per_formula_unit": 5.0}, "list_of_orders_from_another_structure_or_filling": [{"order": "parallel spins", "energy_meV_per_magnetic_atom": 0}, {"order": "spins opposed in none of the Cm–Cm pairs at 5.88 Å and all at 7.19 Å", "energy_meV_per_magnetic_atom": 0.7}, {"order": "spins opposed in all of the Cm–Cm pairs at 5.88 Å and none at 7.19 Å", "energy_meV_per_magnetic_atom": 4.7}, {"order": "spins opposed in all of the Cm–Cm pairs at 5.88 Å and all at 7.19 Å", "energy_meV_per_magnetic_atom": 5.6}]}, "ground_state": {"method": "r²SCAN", "program": "dft", "energy_above_hull_meV_per_atom": 8}, "notes_on_the_results": {"notes": ["By their coarse meshes of k-points, the list's energies can be several meV off.", "The runs in the list of orders had another structure, spin state or filling of the orbitals than the ground state, so their energies don't measure the coupling of its spins.", "The magnetic order is undecided, since the lowest states are too close to rank with confidence. One of them has opposed spins and no net moment, and the values are for another.", "This is the lowest state found from ten collinear starts. The list's distances and energies, per Cm, are from rougher runs with fewer k-points, on one structure close to the final one. With the two compared states relaxed and with the full k-points, the best other state lies 0.7 meV per Cm higher.", "Parallel spins gain 40 meV per Cm on leaving the crystal's symmetry, under which the electrons share a degenerate level's orbitals equally. That comes from filling some of those orbitals rather than others, together with the distortion, and mostly from the filling if the atoms hardly move.", "Spin–orbit coupling, which the search of orders leaves out, splits an f shell's levels by itself, so the real crystal may gain nothing by distorting.", "A distortion to a lower symmetry strains the crystal by up to 0.5% and shifts atoms by up to 0.03 Å, which is averaged out in the structure that is given. Before that averaging, Cm has 8 F (4 at 2.17 and 4 at 2.22 Å)."]}}